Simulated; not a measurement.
{"formula": "Ca3Ce2UAs6", "space_group": "C2/m", "property": "band gap", "method": {"name": "HSE06, without phonons or spin–orbit coupling", "program": "dft", "known_error": "In our tests HSE06 closed several narrow gaps, of up to 0.3 eV, and an optical one of 0.75 eV. A zero can also be false where the real crystal has a lower symmetry."}, "notes": ["The remaining notes are on the crystal's structure and ground state.", "r²SCAN leaves the 4f electron of trivalent Ce at the Fermi level, which can make an insulator a metal. A partly filled 4f shell has several states in r²SCAN, and a calculation can end in one that is up to 0.1 eV per atom above the lowest.", "A partly filled 5f shell has several states in r²SCAN, and a calculation can end in one that is up to 0.1 eV per atom above the lowest, with another gap and another ranking of the magnetic orders. In our tests, r²SCAN's volumes for metals with moments on uranium ran from 4% too small to 7% too large.", "r²SCAN+rVV10 can give a metal moments that are too large, or that the real one lacks, and can choose the wrong order."], "caution": "Some of these results are doubtful; see the notes after them.", "structure": {"cell": {"a": 7.315, "b": 12.668, "c": 7.219, "beta": 109.76}, "sites": [["Ca", "2a", 0, 0, 0], ["Ca", "4g", 0, 0.3311, 0], ["Ce", "4h", 0, 0.1664, 0.5], ["U", "2d", 0, 0.5, 0.5], ["As", "4i", 0.257, 0, 0.7333], ["As", "8j", 0.2392, 0.3391, 0.7351]], "relaxed_in": "r²SCAN+rVV10", "starting_structure": "a calculated one from the Alexandria database"}, "values": {"band_gap_eV": 0.0}, "ground_state": {"method": "r²SCAN+rVV10", "program": "dft", "energy_above_hull_meV_per_atom": 3, "band_gap_eV": 0.0, "band_gap_with_spin_orbit_eV": 0.0, "magnetic_order": "antiferromagnetic"}, "notes_on_the_results": {"notes": ["The bands touch, cross or nearly do, so any gap is under 0.05 eV.", "The band edges aren't followed once the gap has closed, so how far the bands overlap or have crossed is unknown.", "HSE06's state is the lower of two that were found with the d or f orbitals filled differently, by 24 meV per atom.", "The remaining notes are on the crystal's structure and ground state.", "The ground state's moments on uranium are the spins alone, without the orbital moments that spin–orbit coupling brings. The real moments on uranium, and their order, may be quite different, and in many such metals they vanish.", "The ground state's Fermi level lies less than 0.1 eV above a gap of about 0.5 eV, with 2 electrons between them for every 24 atoms, and less than 0.1 eV below a gap of about 0.3 eV, with 2 holes between them for every 24 atoms. DFT can miss strong correlation in the 5f bands of uranium, so the real states at the Fermi level may be quite different."]}, "run_times": {"this_property": ["HSE06 single point with band energies, 2 runs (24 atoms, 30 k-points, bands at 9 k-points, spin-polarised): 32 to 84 min each on 32 vCPUs (Intel Xeon).", "PBEsol+U single point, 3 runs (24 atoms, 4 k-points, spin-polarised): 69 s to 13 min each on 4 vCPUs (Intel Xeon), summing to 15 min.", "PBEsol+U search for the lowest filling of the orbitals (24 atoms, 4 k-points, spin-polarised, light settings): 10 min on 16 vCPUs (Intel Xeon).", "Together these used 65 vCPU-hours."]}}